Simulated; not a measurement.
{"formula": "RhPt3Zn4", "space_group": "P4/mmm", "property": "electric field gradients and quadrupole couplings", "method": {"name": "r²SCAN", "program": "dft", "known_error": "These runs use's own PAW data, which differ from the ground state's."}, "notes": ["The gradients are for atoms at rest. Vzz is the tensor's principal value of largest size. A coupling is the size of eQVzz/h, for the isotope's tabulated quadrupole moment Q (Stone, IAEA, INDC(NDS)-0833, 2021). A site's number counts its element's sites in the structure's order.", "Spin–orbit coupling is left out, which can move the gradients at and beside Pt. In our tests it moved some heavy elements' by next to nothing, and Bi's in Bi₂Se₃ by over half."], "caution": "Some of these results are doubtful; see the notes after them.", "structure": {"cell": {"a": 4.284, "c": 6.039}, "sites": [["Rh", "1a", 0, 0, 0], ["Pt", "1b", 0, 0, 0.5], ["Pt", "1c", 0.5, 0.5, 0], ["Pt", "1d", 0.5, 0.5, 0.5], ["Zn", "4i", 0, 0.5, 0.2457]], "relaxed_in": "r²SCAN", "starting_structure": "a calculated one from the Alexandria database"}, "values": {"sites": {"Rh": {"Vzz_1e21_V_per_m2": null}, "Pt1": {"Vzz_1e21_V_per_m2": -6.71, "asymmetry": 0.0, "Vzz_axis": "along c"}, "Pt2": {"Vzz_1e21_V_per_m2": 5.74, "asymmetry": 0.0, "Vzz_axis": "along c"}, "Pt3": {"Vzz_1e21_V_per_m2": -1.94, "asymmetry": 0.0, "Vzz_axis": "along c"}, "Zn": {"Vzz_1e21_V_per_m2": -0.26, "asymmetry": 0.37, "isotope": "67Zn", "quadrupole_coupling_size_MHz": 0.773, "highest_NQR_line_MHz": 0.226}}}, "ground_state": {"method": "r²SCAN", "program": "dft", "energy_above_hull_meV_per_atom": 14, "magnetic_order": "none"}, "notes_on_the_results": {"notes": ["In 10²¹ V/m², Vzz comes out as +0.28 (asymmetry 0.00) at Rh. That isn't given as a value, since it changes much with the k-points.", "At Pt3, a coarser mesh of k-points changes the gradient by 10%.", "By Löwdin's projections in the DFT code, Pt1's d orbitals hold 9.33 electrons, and dxy + dx²−y² − (dxz + dyz)/2 − dz² is +0.01, with z along the axis of Vzz; Pt2's d orbitals hold 9.33 electrons, and dxy + dx²−y² − (dxz + dyz)/2 − dz² is 0.00, with z along the axis of Vzz; Pt3's d orbitals hold 9.34 electrons, and dxy + dx²−y² − (dxz + dyz)/2 − dz² is −0.01, with z along the axis of Vzz. These counts move charge from anions to cations, so they compare only between sites with like neighbours, and to about 0.03 electron. A positive imbalance makes Vzz more positive, but uneven p orbitals, which aren't counted, often outweigh it.", "The gradient at Pt1, Pt2 and Pt3 is what is left of large parts that cancel.", "At Zn, a coarser mesh of k-points may change the gradient by up to a quarter, or by 0.04 × 10²¹ V/m² where it is small.", "We haven't compared a gradient at Pt1, Pt2 and Pt3 with measurement, so the known error doesn't cover it."]}, "run_times": {"this_property": ["r²SCAN single point with electric field gradients (8 atoms, 3,528 k-points): 61 s on 4 vCPUs (Intel Xeon).", "r²SCAN single point with electric field gradients on a coarser k-mesh as a check (8 atoms, 1,694 k-points): 59 s on 4 vCPUs (Intel Xeon).", "r²SCAN single point (8 atoms, 768 k-points): 23 s on 4 vCPUs (AMD EPYC).", "Together these used 9.5 vCPU-minutes."]}}